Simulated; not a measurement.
{"step": "Co(tmeda)Cl2* → CoCl2* + tmeda*", "covered_by": "CH3*, 8 in the cell, or 5.4 a nm²", "abbreviations": {"tmeda": "tetramethylethylenediamine, C6H16N2"}, "face": "CoSi₂(111)", "about": "Part of a network of reactions for the thermal atomic layer deposition of CoSi2 on itself. The slab was cut from the crystal at rev-vdW-DF2's lattice (a = 5.349 Å), and is 10.7 Å thick, with its lowest 50% of atoms held and Si outermost. In rev-vdW-DF2 it had the lowest surface energy of 18 endings of 9 low-index faces that aren't polar, each in its smallest cell, at chemical potentials midway between those of the film's equilibria with its two neighbouring solids. In rev-vdW-DF2's tests of this slab with Cl, CO and an adatom, a finer k-mesh than the energies' moved an energy of adsorption by up to 0.02 eV (1.6%), a wider cell (where the site was the same) by 0.01 eV (1.2%), and more held layers by 0.09 eV (7.5%), where the percentages are of those energies' mean size.", "method": "Plane-wave PAW DFT in our DFT code. rev-vdW-DF2 made the structures and vibrations, from starts that learned potentials proposed, and r²SCAN+rVV10, optB88-vdW and RPBE are single points on those structures. optB88-vdW is close kin to rev-vdW-DF2, so their agreement shows little. RPBE has no dispersion, so it binds large fragments too weakly, to the slab and to each other. A star marks what is adsorbed. Energies are electronic, with no zero-point energy unless they say so. PET-MAD ran with D3 dispersion. The slab is Co48Si96, with its lowest 72 atoms held, in a cell of 1.49 nm² by 32.5 Å, with a dipole correction. Its k-mesh is 2×2 shifted for structures and 3×3 shifted for energies, which are extrapolated from a Gaussian smearing of 0.2 eV. Each energy had a search for lower electronic states. rev-vdW-DF2's also tested for a magnet, and the other methods have spin only where it found one. In a bond or a structure the slab's atoms are marked (s) and the layer's (l), and z is from the slab's highest atom under the layer alone. Atoms count as bonded within 1.22 times the sum of their covalent radii plus 0.1 Å, and hollows of different stacking aren't told apart. Wavenumbers are with the slab held still, so by the reduced mass the stretch of a bond to one of its atoms is too low, by up to about half where that atom is much the lighter. The layer is held still too, so the stretch of a heavy atom's bond to one of its light atoms can be several times too low. The layer's copies are spectators, and whatever the equation names is added to them. Every structure has that same count, which stay whole on the slab but are arranged anew, and its energy is taken against the layer alone, as its own search arranged it, which needn't be the lowest way. What is added can squeeze the spectators into the rest of a small cell, which can cost more than on a wide face at this coverage. Only a metal atom that is added, bare or in a complex, may bond to spectators, and not if one of its ligands is their like. Any other bond to one counts as another species, and so as another step. Whether such a layer would form, or last at a process's temperature, isn't tested here. Each reactant and product is at its lowest found, in a cell of its own with the whole layer. But Co(tmeda)Cl2* was sought by landing the free molecule, so a lower form may lie behind a barrier. A path may pass through such a form, and the values still count from the given one.", "the_layer_alone_in_rev-vdW-DF2": {"copies_by_their_bonds": {"C to 1 Si": 8}, "it_rebuilds_the_face": "It moves atoms of the slab by up to about 0.9 Å."}, "search": "The learned potential PET-MAD began 32 scans, tried tops in 64 further arrangements of the spectators, and refined the lowest. A further search put DFT's top on the clean face among the spectators. DFT tried only the lowest few paths, and a lower one may exist. Moves between sites, of the spectators too, are taken to be faster than the step.", "known_errors": ["Against 15 barriers of small molecules on Ru, Rh, Ir and NiAl, derived from measurements (three are those of functionals that match molecular beams, one of them RPBE), the mean absolute error was 0.41 eV (46% of the mean size) in rev-vdW-DF2, 0.50 (55%) in r²SCAN+rVV10, 0.35 (39%) in optB88-vdW and 0.16 (18%) in RPBE. On average rev-vdW-DF2 put the 7 from the gas 0.56 eV (77%) too low, the 5 splittings on the surface 0.29 eV (31%) too low and the 3 recombinations 0.28 eV (22%) too high. In rev-vdW-DF2, 29 differences between them of over 0.2 eV (0.87 on average) were 58% off, and 86% had the right sign. So rev-vdW-DF2 missed our pass mark (0.2 eV and 25%, with differences under 50% off and 85% right in sign). RPBE met it. Trends between faces are barely tested. No measured case had a halogen, a precursor or a large ligand, or was on Mo or a silicide.", "In all 26 whole reactions that were checked against tabulated enthalpies (of metal halides, carbonyls and RuO₄), all four methods put the way from the gaseous precursor to the film too far uphill, by a mean 1.6 to 1.9 eV a molecule (47% to 57% of the mean size). Their spread doesn't show this error, and how it's shared among the steps is unknown.", "That check is of clean faces. Among spectators only two values were checked, water's binding among O on Ru and CO's barrier to burning among O on Rh (with 0.44 of a layer, against the measured 0.5), and the mean absolute error was 0.18 eV (20% of the mean size) in rev-vdW-DF2, 0.33 (37%) in r²SCAN+rVV10, 0.18 (21%) in optB88-vdW and 0.27 (30%) in RPBE. These are too few for a pass.", "A lower arrangement may exist. A fragment that is no step's reactant has seldom had such a start.", "Of 161 random states and tops on covered faces, a search twice as long from another seed found one lower by over 0.1 eV for 29 (18%), by 1.12 eV at most, and only a higher one for 25. It found one for 1 of the 2 that had none.", "In 14 random cases with no spin in the narrower cells, VASP's r²SCAN+rVV10 gave the saddles' heights over their two ends within 0.008 eV of this program's on average (1.0% of their mean size), and 0.04 eV at worst."], "outcome": "The top is a saddle that was converged on DFT's forces, with a negative curvature along its mode. DFT relaxations from its two sides gave the structures before and after it. Those could stop at 0.05 eV/Å, so either may be a shelf and no true minimum. It's the highest point of a path of several stages, not all of which DFT followed.", "top_above_the_reactants_eV": {"covered": {"rev-vdW-DF2": 1.38, "r²SCAN+rVV10": 1.13, "optB88-vdW": 1.32, "RPBE": 1.31, "range": "0.25 eV, 19% of their mean size (0.25 eV without RPBE)"}}, "top_above_the_free_molecule_eV": {"covered": {"rev-vdW-DF2": -1.02, "r²SCAN+rVV10": -0.94, "optB88-vdW": -1.23, "RPBE": 1.23, "range": "2.46 eV, 223% of their mean size (0.29 eV without RPBE)", "signs": "differ, but only by RPBE's"}, "clean": {"r²SCAN+rVV10": -1.41, "optB88-vdW": -1.74, "RPBE": 0.17}}, "rise_of_the_top_from_the_clean_face_eV": {"r²SCAN+rVV10": 0.47, "optB88-vdW": 0.5, "RPBE": 1.05, "signs": "agree"}, "rates": {"about": "By transition-state theory, at kT/h over the highest in free energy of the top and the two sides, with no tunnelling, diffusion or count of equivalent paths. Where two fragments meet, a constant is per site, and is to be multiplied by both coverages. The adsorbate's atoms vibrate harmonically on a rigid slab, with imaginary modes and those under 50 cm⁻¹ raised to that, which understates the entropy of what is loosely bound. They leave out the layer's own vibrations and the entropy of its arrangements. The products apart have no energy here, so no rise to them is counted.", "°C": [200, 300, 400], "forward": {"rev-vdW-DF2_zero_point_change_to_the_top_eV": 0.0, "rev-vdW-DF2_prefactor_over_the_top_at_300_°C_per_s": "3.2e+12", "log10_rate_constant_per_s": {"rev-vdW-DF2": [-2.1, 0.4, 2.2], "r²SCAN+rVV10": [0.5, 2.6, 4.1], "optB88-vdW": [-1.6, 0.9, 2.6], "RPBE": [-1.4, 1.0, 2.7], "range": [2.6, 2.2, 1.9], "range_without_RPBE": [2.6, 2.2, 1.9]}}, "from_the_gas": {"about": "Of an ideal gas that is trapped at every collision, and then either leaves or takes this step, on 15 sites a nm². It assumes a free way to where the path begins, which may be a ready hole in the layer, so the real chance may be orders of magnitude lower.", "collisions_per_site_and_s_at_10_Pa": [5100.0, 4700.0, 4300.0], "log10_chance_per_collision_if_the_way_in_is_free": {"rev-vdW-DF2": [0.0, 0.0, 0.0], "r²SCAN+rVV10": [0.0, 0.0, -0.1], "optB88-vdW": [0.0, 0.0, 0.0], "RPBE": [-20.0, -17.6, -15.8], "range": [20.0, 17.6, 15.8], "range_without_RPBE": [0.0, 0.0, 0.1]}}}, "in_rev-vdW-DF2": {"apart": {"Co(tmeda)Cl2*": "Co to 1 Co and 2 Si; Cl to 1 Si (×2)"}, "along_the_path": {"before": {"eV_against_the_top_on_the_structures_mesh": -0.19, "parting_Co1–N6_Å": 2.28, "bonded": "Co to 1 Co and 1 Si; Cl to 1 Si (×2)"}, "top": {"eV_against_the_top_on_the_structures_mesh": 0.0, "parting_Co1–N6_Å": 3.16, "bonded": "Co to 1 Si; Cl to 1 Si (×2)"}, "after": {"eV_against_the_top_on_the_structures_mesh": -1.11, "parting_Co1–N6_Å": 4.86, "bonded": "Co to 3 Co and 4 Si; Cl to 1 Si (×2)"}}, "at_the_top": {"bonds_to_the_slab_Å": {"Co1–Si(s)": [2.38], "Cl26–Si(s)": [2.33], "Cl27–Si(s)": [2.2]}, "own_bonds_Å": {"C2–N6": 1.46, "N6–C7": 1.46, "N6–C11": 1.46, "C11–C14": 1.52, "C14–N17": 1.49, "N17–C18": 1.47, "N17–C22": 1.47, "Co1–Cl26": 2.32, "Co1–Cl27": 2.41}, "bader_charge_e": -0.67, "bader_charges_e": {"Co1": 0.6, "C2": 0.33, "N6": -0.94, "C7": 0.33, "C11": 0.34, "C14": 0.31, "N17": -0.94, "C18": 0.3, "C22": 0.31, "Cl26": -0.64, "Cl27": -0.71}, "work_function_eV": {"the_layer_alone": 4.21, "with_it": 3.68}, "moment_of_the_cell_μB": 2.04, "wavenumbers_cm-1": "35i 49 56 62 67 82 90 91 123 128 136 157 169 178 191 220 245 258 265 272 279 283 309 354 383 414 437 448 478 571 775 782 914 951 994 1014 1026 1031 1069 1080 1090 1119 1137 1160 1200 1226 1243 1279 1293 1342 1370 1388 1392 1409 1417 1423 1431 1432 1433 1437 1441 1445 1451 1452 1457 2797 2818 2828 2868 2872 2882 2965 2977 2981 2994 3004 3012 3039 3040 3068 3091", "to_the_nearest_spectators_Å": ["H19–H(l) 2.02", "H4–H(l) 2.18", "H25–H(l) 2.21"], "structure_Å": "Co1 0.00 0.00 1.71; C2 -2.91 1.16 4.26; H3 -3.35 1.31 5.27; H4 -2.53 2.13 3.90; H5 -3.71 0.83 3.59; N6 -1.83 0.18 4.27; C7 -2.35 -1.09 4.79; H8 -3.21 -1.41 4.17; H9 -2.70 -0.98 5.84; H10 -1.60 -1.88 4.74; C11 -0.70 0.66 5.06; H12 -0.53 1.71 4.81; H13 -0.95 0.63 6.15; C14 0.58 -0.15 4.86; H15 1.25 0.03 5.72; H16 0.34 -1.22 4.85; N17 1.33 0.14 3.61; C18 2.38 -0.88 3.49; H19 1.93 -1.87 3.47; H20 3.09 -0.82 4.34; H21 2.94 -0.72 2.55; C22 2.02 1.44 3.72; H23 2.76 1.41 4.53; H24 1.31 2.25 3.91; H25 2.52 1.65 2.77; Cl26 -0.40 -2.21 2.28; Cl27 -0.51 2.33 2.08; Si(s) -0.34 -1.64 0.02; Si(s) -0.32 2.23 -0.11; H(l) 2.00 -3.50 2.26; H(l) -3.59 2.94 2.17; H(l) 3.67 3.48 2.31"}}, "doubts": ["The barrier to getting through the layer from the gas has no estimate here, and may be what limits this step.", "Some of these results are doubtful; see the notes after them."], "notes_on_the_results": {"doubts": ["Co(tmeda)Cl2*, with the layer, moves an atom of the slab by about 0.98 Å, so it doesn't simply lie on the face as that was cut.", "The top, with the layer, moves an atom of the slab by about 0.94 Å, so it doesn't simply lie on the face as that was cut."]}, "run_times": ["a search for a fragment's layers with the learned potential PET-MAD (224 atoms): 6,232 s on 16 vCPUs (AMD EPYC).", "anneals by molecular dynamics, and relaxations with a learned potential, and not DFT (176 atoms): 115 s on one shared H100.", "relaxations with a learned potential, and not DFT (176 atoms): 1 s on one shared H100.", "rev-vdW-DF2 relaxation of a slab in our DFT code, 4 runs (176 atoms): 101 to 606 s each on 16 vCPUs (AMD EPYC, Intel Xeon).", "rev-vdW-DF2 single point on a slab in our DFT code, with a search for lower electronic states, 3 runs (176 atoms): 130 to 895 s each on 16 vCPUs (AMD EPYC, Intel Xeon).", "a search for a fragment's poses with the learned potential PET-MAD (171 atoms): 2,163 s on 16 vCPUs (Intel Xeon).", "a search for a step's saddles with the learned potential PET-MAD, 3 runs (171 to 203 atoms): 4,774 to 10,178 s each on 16 vCPUs (AMD EPYC, Intel Xeon).", "a search for a fragment's poses among spectators with the learned potential PET-MAD (203 atoms): 4,209 s on 16 vCPUs (Intel Xeon).", "rev-vdW-DF2 search for a saddle and its ends in our DFT code, with the learned potential PET-MAD choosing the steps, 2 runs (203 atoms): 4,894 to 5,877 s each on 16 vCPUs (AMD EPYC, Intel Xeon).", "r²SCAN+rVV10 single point on a slab in our DFT code, with a search for lower electronic states (176 atoms): 363 s on 16 vCPUs (AMD EPYC).", "optB88-vdW single point on a slab in our DFT code, with a search for lower electronic states (176 atoms): 151 s on 16 vCPUs (Intel Xeon).", "RPBE single point on a slab in our DFT code, with a search for lower electronic states (176 atoms): 76 s on 16 vCPUs (AMD EPYC).", "rev-vdW-DF2 single point on a slab in our DFT code, with a search for lower electronic states (203 atoms): 746 s on 32 vCPUs (Intel Xeon).", "r²SCAN+rVV10 single point on a slab in our DFT code, with a search for lower electronic states (203 atoms): 732 s on 32 vCPUs (AMD EPYC).", "optB88-vdW single point on a slab in our DFT code, with a search for lower electronic states (203 atoms): 779 s on 32 vCPUs (Intel Xeon).", "RPBE single point on a slab in our DFT code, with a search for lower electronic states (203 atoms): 533 s on 32 vCPUs (AMD EPYC).", "rev-vdW-DF2 force constants of an adsorbate by finite differences in our DFT code, 5 runs (203 atoms): 1,785 to 5,299 s each on 16 vCPUs (AMD EPYC, Intel Xeon)."]}